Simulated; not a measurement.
{"formula": "Sr2NiGa3", "space_group": "Pmm2", "property": "orbital make-up of the electronic states", "method": {"name": "r²SCAN, with Löwdin's projections of the states", "program": "our DFT code", "known_error": "In our tests on 61 crystals, our DFT code and VASP agreed within 0.05 eV on a centre and 1 point on a share nine times in ten, but another choice of orbitals often changes a share by 10 to 60% of itself, and typically moves a centre by 0.1 eV, or by 0.3 for an early metal's d and 0.7 for a metal's p."}, "notes": ["Our DFT code projects the states on free atoms' orbitals, made orthogonal by Löwdin's method, and our own script averages over energy, so counts and shares are approximate.", "A shell's centre is the mean energy of the middle 80% of its filled states, over all its element's atoms, and its marks are the means around their 10% and 90% points. Its count includes its share of the bonds, so a formally empty shell has one too.", "Energies are from the Fermi level, and states are counted down to −12 eV, or −17 for Ga 4s and Ga 4p. A shell may have gaps between its marks, so its centre is a mean and needn't be a level. Weight in a distant band can pull a mark far out, and the centre too.", "Densities of states are of both spins, and are converged to about 5%, except beside narrow peaks and in dips. Those at the Fermi level are averaged over about 0.1 eV, so beside a steep edge they take in its tail.", "The rest of the states lies in shells that aren't named, such as most elements' outer s, or in no orbital, as between the atoms. Most metals' empty p shells aren't projected on, so their neighbours' counts and shares take in part of that weight.", "The empty d shell of Sr is projected on for the shares, and not for the counts.", "The d shell of Sr is wide enough to take in part of the neighbours' states, so its weight at the Fermi level can be too high."], "values": {"filled_shells": {"Ni 3d": {"electrons_per_atom": 9.0, "centre_eV": -1.49, "lower_mark_eV": -2.1, "upper_mark_eV": -0.8}, "Ga 4s": {"electrons_per_atom": 1.3, "centre_eV": -6.25, "lower_mark_eV": -8.3, "upper_mark_eV": -2.6}, "Ga 4p": {"electrons_per_atom": 2.6, "centre_eV": -1.97, "lower_mark_eV": -5.7, "upper_mark_eV": -0.3}}, "states_at_the_fermi_level_per_eV_per_atom": 0.71, "mean_states_per_eV_per_atom_in_ranges_from_the_fermi_level": {"−1.5 to 0 eV": 0.95, "−0.3 to 0 eV": 0.72, "0 to 0.3 eV": 0.68, "0 to 1.5 eV": 0.51}, "shares_at_the_fermi_level_percent": {"Ga 4p": 50, "Sr 4d": 24, "Ni 3d": 17, "Ga 4s": 3, "the rest": 6}, "states_at_the_fermi_level_per_eV_per_atom_of_its_element": {"Sr 4d": 0.51, "Ni 3d": 0.73, "Ga 4s": 0.045, "Ga 4p": 0.71}}, "structure": {"cell": {"a": 4.268, "b": 4.668, "c": 7.334}, "sites": [["Sr", "1a", 0, 0, 0], ["Sr", "1c", 0.5, 0, 0.4898], ["Ni", "1b", 0, 0.5, 0.3223], ["Ga", "1b", 0, 0.5, 0.6468], ["Ga", "1d", 0.5, 0.5, 0.1732], ["Ga", "1d", 0.5, 0.5, 0.8253]], "relaxed_in": "r²SCAN", "starting_structure": "a calculated one from the Alexandria database"}, "ground_state": {"method": "r²SCAN", "program": "our DFT code", "energy_above_hull_meV_per_atom": 92, "magnetic_order": "none"}, "notes_on_the_results": {"notes": ["Within 1.5 eV of the Fermi level the density of states, per eV and atom and averaged over about 0.1 eV, is highest (1.81) at −1.30 eV. It stays above half of that from −2.12 to −1.02 eV, which reaches beyond those 1.5 eV. Within 1.5 eV of the Fermi level it is lowest (0.41) at +1.35 eV."]}, "run_times": {"this_property": ["Our DFT code, r²SCAN single point with density of states, 2 runs (6 atoms, 320 k-points, 1,890-point k-mesh for the density of states): 27 to 29 s each on 16 vCPUs (AMD EPYC).", "Of these, the runs added for the analysis of the shells (methods run: r²SCAN) used 7.7 vCPU-minutes.", "Of these, the runs added for the analysis of the Fermi level (methods run: r²SCAN) used 7.2 vCPU-minutes.", "A calculation may also rest on runs that weren't added for it."]}}